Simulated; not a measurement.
{"material": "amorphous Lu₂Zn₂O₅ on Si", "family": "amorphous insulators on silicon, germanium and other cubic channels", "design": {"channel": "Si", "host": "Lu", "guest": "Zn", "share": 0.5, "nitrogen": 0}, "what": "one periodic stack of amorphous Lu₂Zn₂O₅ and Si(001), with two interfaces", "formula": "Lu28Zn28O86Si88", "method": "A stack is periodic, with two abrupt interfaces on Si(001), and has no native oxide, interlayer, hydrogen or fixed charge. The insulator has just enough extra anions to take the electrons of the faces' cut bonds. The insulator was melted and quenched between the faces by the learned potential PET-MAD, with every mass set to 25 u, under restraints that keep the channel whole, its back bonds free of anions, the anions apart and the film unpolarised. Then r²SCAN relaxed it for up to about eight steps at one k-point, with the channel's inner planes held, and lined up the two sides by the potentials at their atoms. The insulator's edges are medians over 6 cells of the glass alone, which PET-MAD quenched and r²SCAN relaxed. They are from PBE0 with 1/ε∞ of exact exchange, in one snapshot of PET-MAD's zero-point and 300 K vibrations. The channel's edges are HSE06's at r²SCAN's lattice, with the valence edge raised as spin–orbit coupling raises r²SCAN's. The code is our DFT code, but for the channel's lattice and spin–orbit shift and the glass's ε∞, which are VASP's.", "check_against_measurements": {"summary": "This method failed its check, against internal photoemission from one group on 12 channels and photoemission from seven groups on silicon. Between channels, a change in the insulator's conduction edge over the channel's valence edge was 0.68 eV off (root mean square), where 0.5 was allowed and predicting no change gives 0.70. A change of insulator was 0.69 eV off for electrons, against 0.64, and 0.87 for holes, against 0.92. Without silica, both were about twice as far off as predicting no change. Against internal photoemission, the conduction edges of insulators other than silica lay 0.5 eV too low on silicon, on average, and 0.5 eV too high on germanium. Barriers for holes were 0.7 eV too high on average, and Al₂O₃'s and HfO₂'s on silicon 0.9 to 2.3 eV too high. Nine of the alloy channels weren't compared, SiGe among them. The channel's gap, which the barrier for electrons subtracts, is unchecked, as are the density, the permittivity and the bonds.", "properties": {}}, "caveats": ["The potential feels no long-range field, and it sets where the ions near the interface end up, and so the interface's dipole. Melting eight pairs again in r²SCAN moved their mean barriers by up to 0.7 eV, and the standard errors leave that out.", "A stack has a gap if r²SCAN gives it over 0.3 eV at its one k-point. The others are averaged in, and the mean is unsound if they are the majority.", "By our own rule, a cell is partly crystallised if its cations' strongest Bragg peak is over half a perfect crystal's. Glassy ones have 0.15 to 0.4 of it, and some lie between.", "The hybrid's gaps of these glasses can miss those of real films by about 2 eV either way. Silica's is 9.9 eV against a measured 8.9 (Afanas'ev and Stesmans, 2000)."], "against_photoemission": "This very pair wasn't compared. In the check's LaLuO₃ on Si, the insulator's conduction edge over the channel's valence edge is 0.12 eV below one group's measured value, and the barrier for holes is 0.21 eV above what follows from that group's gap of the insulator. In the check's Lu₂O₃ on Si, the insulator's conduction edge over the channel's valence edge is 0.32 eV below one group's measured value, and the barrier for holes is 0.57 eV above what follows from that group's gap of the insulator. This design may miss by another amount.", "this_stack": {"electron_barrier_ev": 0.21, "hole_barrier_ev": 3.071, "r2scan_gap_at_one_k_point_ev": 0.265}, "mean_of_all_stacks": {"electron_barrier_ev": 0.753, "hole_barrier_ev": 2.529, "percent_with_a_gap": 60.0}, "partly_crystallised": false, "strongest_bragg_peak_of_the_cations": 0.227, "mean_atom_of_the_channel_faces": {"bonds_to_insulator_anions": 2.125, "bonds_to_insulator_cations": 0.0, "bonds_along_the_face": 0.0, "share_with_under_four_bonds": 0.0}, "largest_force_left_ev_angstrom": 0.059, "quench_ps": 15.3, "structure_from_learned_potential": {"lattice_angstrom": [[10.88, 0.0, 0.0], [0.0, 10.88, 0.0], [0.0, 0.0, 31.637]], "sites_fractional": [["Si", 0.0031, 0.0147, 0.4287], ["Si", 0.2146, 0.2141, 0.4315], ["Si", 0.9968, 0.4828, 0.4325], ["Si", 0.2498, 0.7947, 0.4533], ["Si", 0.4766, 0.9771, 0.4337], ["Si", 0.776, 0.2788, 0.4348], ["Si", 0.5108, 0.509, 0.4257], ["Si", 0.7097, 0.7229, 0.429], ["Si", 0.1222, 0.3664, 0.3871], ["Si", 0.3722, 0.1215, 0.3904], ["Si", 0.129, 0.8662, 0.3915], ["Si", 0.3766, 0.6213, 0.3836], ["Si", 0.6324, 0.374, 0.3874], ["Si", 0.8701, 0.1311, 0.3873], ["Si", 0.6115, 0.87, 0.3864], ["Si", 0.8759, 0.6251, 0.3916], ["Si", 0.9966, 0.2486, 0.3429], ["Si", 0.2488, 0.9961, 0.3459], ["Si", 0.0, 0.7487, 0.3466], ["Si", 0.2465, 0.4964, 0.3445], ["Si", 0.4994, 0.2484, 0.3464], ["Si", 0.7454, 0.9987, 0.3455], ["Si", 0.4947, 0.7482, 0.3417], ["Si", 0.7545, 0.5015, 0.3448], ["Si", 0.125, 0.125, 0.3009], ["Si", 0.375, 0.375, 0.3009], ["Si", 0.125, 0.625, 0.3009], ["Si", 0.375, 0.875, 0.3009], ["Si", 0.625, 0.125, 0.3009], ["Si", 0.875, 0.375, 0.3009], ["Si", 0.625, 0.625, 0.3009], ["Si", 0.875, 0.875, 0.3009], ["Si", 0.0, 0.0, 0.2579], ["Si", 0.25, 0.25, 0.2579], ["Si", 0.0, 0.5, 0.2579], ["Si", 0.25, 0.75, 0.2579], ["Si", 0.5, 0.0, 0.2579], ["Si", 0.75, 0.25, 0.2579], ["Si", 0.5, 0.5, 0.2579], ["Si", 0.75, 0.75, 0.2579], ["Si", 0.125, 0.375, 0.2149], ["Si", 0.375, 0.125, 0.2149], ["Si", 0.125, 0.875, 0.2149], ["Si", 0.375, 0.625, 0.2149], ["Si", 0.625, 0.375, 0.2149], ["Si", 0.875, 0.125, 0.2149], ["Si", 0.625, 0.875, 0.2149], ["Si", 0.875, 0.625, 0.2149], ["Si", 0.0, 0.25, 0.1719], ["Si", 0.25, 0.0, 0.1719], ["Si", 0.0, 0.75, 0.1719], ["Si", 0.25, 0.5, 0.1719], ["Si", 0.5, 0.25, 0.1719], ["Si", 0.75, 0.0, 0.1719], ["Si", 0.5, 0.75, 0.1719], ["Si", 0.75, 0.5, 0.1719], ["Si", 0.125, 0.125, 0.129], ["Si", 0.375, 0.375, 0.129], ["Si", 0.125, 0.625, 0.129], ["Si", 0.375, 0.875, 0.129], ["Si", 0.625, 0.125, 0.129], ["Si", 0.875, 0.375, 0.129], ["Si", 0.625, 0.625, 0.129], ["Si", 0.875, 0.875, 0.129], ["Si", 0.997, 0.0035, 0.0841], ["Si", 0.2461, 0.2558, 0.0844], ["Si", 0.9972, 0.5068, 0.0847], ["Si", 0.2403, 0.7624, 0.0881], ["Si", 0.502, 0.0021, 0.0847], ["Si", 0.7442, 0.2556, 0.0864], ["Si", 0.4981, 0.5027, 0.0857], ["Si", 0.752, 0.7536, 0.0831], ["Si", 0.1262, 0.3892, 0.0404], ["Si", 0.3743, 0.1307, 0.0431], ["Si", 0.1195, 0.8784, 0.0404], ["Si", 0.3743, 0.6436, 0.049], ["Si", 0.6234, 0.3811, 0.0414], ["Si", 0.875, 0.1402, 0.043], ["Si", 0.6383, 0.8898, 0.0386], ["Si", 0.8831, 0.6369, 0.0386], ["Si", 0.9825, 0.2808, 0.9987], ["Si", 0.2712, 0.9868, 0.9993], ["Si", 0.0171, 0.744, 0.9825], ["Si", 0.2379, 0.5457, 0.0036], ["Si", 0.5076, 0.2415, 0.998], ["Si", 0.7355, 0.0516, 0.9939], ["Si", 0.484, 0.7796, 0.004], ["Si", 0.7729, 0.4842, 0.9993], ["Zn", 0.8564, 0.771, 0.8972], ["Lu", 0.3191, 0.1528, 0.621], ["O", 0.5199, 0.7794, 0.5399], ["O", 0.3774, 0.8809, 0.9925], ["Lu", 0.5869, 0.4112, 0.5731], ["O", 0.04, 0.8767, 0.9562], ["Lu", 0.766, 0.2049, 0.8931], ["O", 0.5418, 0.6729, 0.7155], ["O", 0.913, 0.0654, 0.7487], ["Zn", 0.6485, 0.6729, 0.5129], ["O", 0.8503, 0.6101, 0.7856], ["Lu", 0.3114, 0.4979, 0.5978], ["O", 0.3942, 0.1873, 0.6872], ["O", 0.0157, 0.7436, 0.6135], ["O", 0.7233, 0.7243, 0.6233], ["O", 0.4364, 0.4294, 0.4587], ["Lu", 0.8548, 0.1069, 0.5663], ["O", 0.2273, 0.9925, 0.6482], ["O", 0.112, 0.5361, 0.7407], ["Lu", 0.8439, 0.4517, 0.8346], ["O", 0.4408, 0.2704, 0.9531], ["Lu", 0.5218, 0.3374, 0.6746], ["O", 0.4579, 0.5521, 0.8897], ["O", 0.13, 0.2794, 0.8159], ["O", 0.5575, 0.0172, 0.4746], ["Lu", 0.2811, 0.4556, 0.498], ["Lu", 0.16, 0.906, 0.8955], ["Lu", 0.8189, 0.0961, 0.6906], ["O", 0.0592, 0.069, 0.8844], ["Zn", 0.9941, 0.8855, 0.515], ["O", 0.723, 0.9178, 0.6993], ["O", 0.5149, 0.723, 0.9578], ["Zn", 0.8222, 0.3632, 0.6243], ["Zn", 0.8212, 0.8489, 0.6506], ["O", 0.932, 0.7238, 0.5264], ["Lu", 0.6308, 0.6268, 0.9104], ["O", 0.5835, 0.1191, 0.8806], ["Zn", 0.3657, 0.6561, 0.9335], ["O", 0.2271, 0.6092, 0.5488], ["O", 0.4488, 0.6265, 0.6248], ["O", 0.3436, 0.7963, 0.788], ["Lu", 0.6652, 0.9663, 0.8437], ["O", 0.3423, 0.0867, 0.558], ["O", 0.8866, 0.2821, 0.6746], ["O", 0.3862, 0.4604, 0.7047], ["O", 0.0721, 0.5131, 0.4762], ["O", 0.1262, 0.2075, 0.6179], ["Zn", 0.3576, 0.4044, 0.9161], ["O", 0.0359, 0.0042, 0.5581], ["O", 0.6875, 0.8189, 0.8879], ["Zn", 0.3072, 0.8964, 0.6872], ["Zn", 0.5747, 0.9431, 0.6678], ["Lu", 0.5147, 0.9827, 0.5446], ["O", 0.324, 0.9761, 0.8667], ["Zn", 0.3391, 0.9684, 0.8072], ["Zn", 0.5372, 0.2752, 0.8449], ["O", 0.3505, 0.2578, 0.8713], ["Zn", 0.3938, 0.6368, 0.6822], ["Zn", 0.2081, 0.426, 0.7017], ["Lu", 0.0843, 0.5992, 0.9022], ["O", 0.915, 0.976, 0.4687], ["Lu", 0.1662, 0.1666, 0.5326], ["O", 0.2464, 0.2655, 0.4782], ["Zn", 0.076, 0.3638, 0.5902], ["O", 0.223, 0.3524, 0.5561], ["O", 0.8812, 0.5834, 0.6887], ["O", 0.879, 0.3443, 0.774], ["O", 0.6139, 0.1379, 0.9843], ["Lu", 0.6895, 0.5944, 0.6783], ["O", 0.9721, 0.8516, 0.6856], ["O", 0.0378, 0.533, 0.8401], ["O", 0.8091, 0.0919, 0.8409], ["O", 0.0317, 0.2145, 0.9561], ["O", 0.1512, 0.8248, 0.4902], ["O", 0.4408, 0.5037, 0.5419], ["Zn", 0.3036, 0.2466, 0.81], ["O", 0.3139, 0.5224, 0.7989], ["O", 0.1777, 0.4323, 0.9099], ["O", 0.1118, 0.1084, 0.448], ["O", 0.3103, 0.6629, 0.4676], ["O", 0.5474, 0.6473, 0.8059], ["O", 0.4585, 0.9399, 0.7135], ["O", 0.5252, 0.9957, 0.7963], ["Lu", 0.4905, 0.1226, 0.7456], ["O", 0.6513, 0.1913, 0.7064], ["Lu", 0.8692, 0.6467, 0.5811], ["O", 0.0546, 0.7957, 0.7729], ["O", 0.742, 0.2426, 0.4827], ["Lu", 0.5406, 0.8163, 0.7614], ["O", 0.252, 0.0322, 0.9505], ["O", 0.4378, 0.3308, 0.6134], ["O", 0.8834, 0.388, 0.4485], ["O", 0.712, 0.0012, 0.5428], ["O", 0.9314, 0.461, 0.5864], ["O", 0.7224, 0.5372, 0.5417], ["O", 0.8743, 0.3785, 0.984], ["Lu", 0.0605, 0.6573, 0.6719], ["Zn", 0.9914, 0.6949, 0.817], ["Zn", 0.9322, 0.5149, 0.7431], ["O", 0.2477, 0.7132, 0.8931], ["O", 0.4744, 0.2962, 0.7868], ["Zn", 0.1471, 0.4566, 0.7986], ["O", 0.662, 0.4436, 0.6358], ["O", 0.6117, 0.6117, 0.4469], ["O", 0.936, 0.6733, 0.9451], ["O", 0.7454, 0.2797, 0.5726], ["Zn", 0.7188, 0.6878, 0.819], ["O", 0.7878, 0.608, 0.8699], ["Zn", 0.2044, 0.7196, 0.7565], ["Lu", 0.4061, 0.1063, 0.909], ["O", 0.3632, 0.8951, 0.4541], ["O", 0.9266, 0.2978, 0.8675], ["O", 0.2456, 0.7321, 0.6957], ["Zn", 0.981, 0.0448, 0.9403], ["Zn", 0.7359, 0.9708, 0.4833], ["Zn", 0.0918, 0.6603, 0.5155], ["O", 0.873, 0.0247, 0.6292], ["Lu", 0.1086, 0.2642, 0.8882], ["Lu", 0.9505, 0.1789, 0.8047], ["Lu", 0.4876, 0.4925, 0.7638], ["Zn", 0.7691, 0.328, 0.7272], ["Zn", 0.5477, 0.7595, 0.6029], ["O", 0.5221, 0.9398, 0.6128], ["O", 0.6988, 0.523, 0.9584], ["O", 0.2957, 0.1059, 0.7686], ["Zn", 0.2338, 0.1948, 0.7196], ["O", 0.728, 0.8458, 0.7903], ["O", 0.1615, 0.4955, 0.6453], ["O", 0.9822, 0.2435, 0.5374], ["O", 0.1417, 0.647, 0.9793], ["O", 0.8023, 0.0532, 0.9472], ["Zn", 0.3813, 0.6789, 0.5272], ["O", 0.0138, 0.7841, 0.8697], ["O", 0.339, 0.5106, 0.9683], ["O", 0.64, 0.4437, 0.7222], ["Lu", 0.0567, 0.9368, 0.6226], ["Lu", 0.8923, 0.8699, 0.7485], ["Lu", 0.3716, 0.6583, 0.8391], ["O", 0.7287, 0.7899, 0.4745], ["Zn", 0.0658, 0.2594, 0.6734], ["Lu", 0.8512, 0.3755, 0.5219], ["O", 0.683, 0.3567, 0.8604]]}, "structure_after_r2scan": {"lattice_angstrom": [[10.88, 0.0, 0.0], [0.0, 10.88, 0.0], [0.0, 0.0, 31.637]], "sites_fractional": [["Si", 0.0042, 0.0091, 0.4286], ["Si", 0.2179, 0.2059, 0.4318], ["Si", 0.9974, 0.4764, 0.4324], ["Si", 0.2512, 0.7875, 0.4527], ["Si", 0.4803, 0.9704, 0.4346], ["Si", 0.7782, 0.2732, 0.4338], ["Si", 0.5161, 0.5026, 0.4259], ["Si", 0.7142, 0.7183, 0.4292], ["Si", 0.1243, 0.3605, 0.3882], ["Si", 0.3767, 0.1171, 0.3914], ["Si", 0.1303, 0.8617, 0.3909], ["Si", 0.3849, 0.6107, 0.3819], ["Si", 0.6353, 0.3688, 0.3859], ["Si", 0.8722, 0.1269, 0.3867], ["Si", 0.6158, 0.8667, 0.3872], ["Si", 0.8791, 0.6217, 0.392], ["Si", 0.9971, 0.2476, 0.3427], ["Si", 0.2498, 0.9955, 0.3462], ["Si", 0.9995, 0.7472, 0.3462], ["Si", 0.2435, 0.494, 0.3448], ["Si", 0.4982, 0.2461, 0.346], ["Si", 0.7453, 0.9972, 0.3453], ["Si", 0.4952, 0.7498, 0.3421], ["Si", 0.7552, 0.5012, 0.3446], ["Si", 0.125, 0.125, 0.3009], ["Si", 0.375, 0.375, 0.3009], ["Si", 0.125, 0.625, 0.3009], ["Si", 0.375, 0.875, 0.3009], ["Si", 0.625, 0.125, 0.3009], ["Si", 0.875, 0.375, 0.3009], ["Si", 0.625, 0.625, 0.3009], ["Si", 0.875, 0.875, 0.3009], ["Si", 0.0, 0.0, 0.2579], ["Si", 0.25, 0.25, 0.2579], ["Si", 0.0, 0.5, 0.2579], ["Si", 0.25, 0.75, 0.2579], ["Si", 0.5, 0.0, 0.2579], ["Si", 0.75, 0.25, 0.2579], ["Si", 0.5, 0.5, 0.2579], ["Si", 0.75, 0.75, 0.2579], ["Si", 0.125, 0.375, 0.2149], ["Si", 0.375, 0.125, 0.2149], ["Si", 0.125, 0.875, 0.2149], ["Si", 0.375, 0.625, 0.2149], ["Si", 0.625, 0.375, 0.2149], ["Si", 0.875, 0.125, 0.2149], ["Si", 0.625, 0.875, 0.2149], ["Si", 0.875, 0.625, 0.2149], ["Si", 0.0, 0.25, 0.1719], ["Si", 0.25, 0.0, 0.1719], ["Si", 0.0, 0.75, 0.1719], ["Si", 0.25, 0.5, 0.1719], ["Si", 0.5, 0.25, 0.1719], ["Si", 0.75, 0.0, 0.1719], ["Si", 0.5, 0.75, 0.1719], ["Si", 0.75, 0.5, 0.1719], ["Si", 0.125, 0.125, 0.129], ["Si", 0.375, 0.375, 0.129], ["Si", 0.125, 0.625, 0.129], ["Si", 0.375, 0.875, 0.129], ["Si", 0.625, 0.125, 0.129], ["Si", 0.875, 0.375, 0.129], ["Si", 0.625, 0.625, 0.129], ["Si", 0.875, 0.875, 0.129], ["Si", 0.0011, 0.9984, 0.0845], ["Si", 0.2484, 0.2527, 0.0848], ["Si", 0.998, 0.5044, 0.0849], ["Si", 0.2418, 0.761, 0.0881], ["Si", 0.5022, 0.0, 0.0848], ["Si", 0.7445, 0.2532, 0.0867], ["Si", 0.4989, 0.5018, 0.0857], ["Si", 0.7531, 0.75, 0.0833], ["Si", 0.126, 0.382, 0.0412], ["Si", 0.3726, 0.125, 0.0426], ["Si", 0.1185, 0.87, 0.0392], ["Si", 0.374, 0.6418, 0.0488], ["Si", 0.6207, 0.3753, 0.0416], ["Si", 0.8754, 0.1325, 0.0448], ["Si", 0.6362, 0.8837, 0.0389], ["Si", 0.88, 0.6293, 0.0382], ["Si", 0.981, 0.2709, 0.0007], ["Si", 0.2678, 0.9811, 0.9995], ["Si", 0.0151, 0.7321, 0.9849], ["Si", 0.2377, 0.5374, 0.0054], ["Si", 0.5102, 0.2322, 0.9988], ["Si", 0.737, 0.0429, 0.9965], ["Si", 0.4806, 0.7781, 0.0032], ["Si", 0.7727, 0.4735, 0.0009], ["Zn", 0.8567, 0.7508, 0.8988], ["Lu", 0.323, 0.1366, 0.6242], ["O", 0.5242, 0.7609, 0.5403], ["O", 0.3807, 0.8834, 0.9878], ["Lu", 0.5856, 0.4052, 0.5767], ["O", 0.0381, 0.8604, 0.9541], ["Lu", 0.7616, 0.18, 0.8967], ["O", 0.5563, 0.6983, 0.7027], ["O", 0.9145, 0.0449, 0.7522], ["Zn", 0.6565, 0.6623, 0.5125], ["O", 0.8453, 0.5752, 0.7864], ["Lu", 0.3056, 0.4798, 0.5975], ["O", 0.398, 0.1745, 0.6903], ["O", 0.0268, 0.7261, 0.6136], ["O", 0.7317, 0.7066, 0.6242], ["O", 0.4393, 0.4225, 0.4579], ["Lu", 0.8567, 0.0958, 0.5695], ["O", 0.2247, 0.9793, 0.652], ["O", 0.1152, 0.5105, 0.7446], ["Lu", 0.8431, 0.4269, 0.8388], ["O", 0.4437, 0.2551, 0.9529], ["Lu", 0.521, 0.3272, 0.6778], ["O", 0.457, 0.5359, 0.891], ["O", 0.1282, 0.2552, 0.8197], ["O", 0.5574, 0.0041, 0.4771], ["Lu", 0.2825, 0.443, 0.4972], ["Lu", 0.1521, 0.8877, 0.8956], ["Lu", 0.8221, 0.0925, 0.6946], ["O", 0.0516, 0.0507, 0.8814], ["Zn", 0.9968, 0.8768, 0.5149], ["O", 0.7285, 0.9122, 0.7003], ["O", 0.5132, 0.7146, 0.9579], ["Zn", 0.8252, 0.3491, 0.6254], ["Zn", 0.8175, 0.8426, 0.6509], ["O", 0.9354, 0.7145, 0.5268], ["Lu", 0.6287, 0.6133, 0.9123], ["O", 0.5813, 0.0906, 0.8831], ["Zn", 0.3645, 0.641, 0.9353], ["O", 0.2308, 0.5975, 0.5477], ["O", 0.4545, 0.5947, 0.624], ["O", 0.3367, 0.7715, 0.789], ["Lu", 0.6635, 0.9418, 0.845], ["O", 0.3473, 0.0721, 0.5611], ["O", 0.9011, 0.2611, 0.6705], ["O", 0.3881, 0.4503, 0.7095], ["O", 0.075, 0.505, 0.4756], ["O", 0.1352, 0.1931, 0.616], ["Zn", 0.3566, 0.3871, 0.9196], ["O", 0.0371, 0.9925, 0.5595], ["O", 0.6881, 0.8014, 0.8898], ["Zn", 0.3009, 0.8779, 0.6906], ["Zn", 0.5709, 0.8836, 0.6725], ["Lu", 0.5183, 0.9634, 0.5485], ["O", 0.3212, 0.9569, 0.8682], ["Zn", 0.3358, 0.9442, 0.8088], ["Zn", 0.5296, 0.2509, 0.8513], ["O", 0.3517, 0.233, 0.8735], ["Zn", 0.4021, 0.6198, 0.6822], ["Zn", 0.211, 0.4117, 0.7041], ["Lu", 0.0839, 0.5826, 0.905], ["O", 0.9171, 0.969, 0.4686], ["Lu", 0.1718, 0.1521, 0.5346], ["O", 0.2518, 0.2515, 0.4792], ["Zn", 0.0694, 0.3425, 0.5867], ["O", 0.2216, 0.3411, 0.5551], ["O", 0.8905, 0.5638, 0.6909], ["O", 0.8779, 0.3159, 0.7786], ["O", 0.6205, 0.134, 0.9841], ["Lu", 0.7008, 0.5776, 0.6805], ["O", 0.9732, 0.8344, 0.6851], ["O", 0.0332, 0.5119, 0.843], ["O", 0.8042, 0.0688, 0.8436], ["O", 0.0291, 0.2004, 0.958], ["O", 0.1553, 0.8164, 0.4906], ["O", 0.4399, 0.4861, 0.5415], ["Zn", 0.2989, 0.2116, 0.8145], ["O", 0.3081, 0.4949, 0.8043], ["O", 0.1793, 0.4146, 0.9101], ["O", 0.1131, 0.1015, 0.4474], ["O", 0.3119, 0.654, 0.4649], ["O", 0.5392, 0.6222, 0.8033], ["O", 0.4512, 0.9232, 0.7162], ["O", 0.5201, 0.9671, 0.7978], ["Lu", 0.4913, 0.0982, 0.7472], ["O", 0.6525, 0.1862, 0.7127], ["Lu", 0.8764, 0.6344, 0.5816], ["O", 0.0458, 0.7641, 0.7709], ["O", 0.7429, 0.232, 0.4811], ["Lu", 0.5333, 0.7919, 0.7629], ["O", 0.2381, 0.0267, 0.9506], ["O", 0.4363, 0.3172, 0.616], ["O", 0.8819, 0.3842, 0.4486], ["O", 0.715, 0.9908, 0.5448], ["O", 0.9315, 0.448, 0.5864], ["O", 0.7238, 0.5263, 0.5429], ["O", 0.8751, 0.369, 0.985], ["Lu", 0.0637, 0.644, 0.6731], ["Zn", 0.9838, 0.6698, 0.8172], ["Zn", 0.9359, 0.4865, 0.7447], ["O", 0.2455, 0.697, 0.894], ["O", 0.4749, 0.2648, 0.7904], ["Zn", 0.1424, 0.4294, 0.8038], ["O", 0.6663, 0.4263, 0.6396], ["O", 0.6163, 0.6057, 0.4466], ["O", 0.9367, 0.6584, 0.9455], ["O", 0.7422, 0.269, 0.5732], ["Zn", 0.7148, 0.659, 0.8175], ["O", 0.781, 0.5885, 0.8696], ["Zn", 0.2003, 0.69, 0.7582], ["Lu", 0.4045, 0.0817, 0.9128], ["O", 0.3645, 0.8871, 0.4523], ["O", 0.9239, 0.2749, 0.872], ["O", 0.2498, 0.7095, 0.6973], ["Zn", 0.9841, 0.0288, 0.9436], ["Zn", 0.7372, 0.9664, 0.4845], ["Zn", 0.0949, 0.651, 0.5152], ["O", 0.875, 0.0124, 0.6315], ["Lu", 0.1066, 0.2433, 0.8932], ["Lu", 0.9549, 0.1466, 0.8115], ["Lu", 0.4761, 0.4541, 0.7715], ["Zn", 0.7403, 0.3135, 0.7443], ["Zn", 0.551, 0.7311, 0.6033], ["O", 0.5245, 0.9078, 0.6156], ["O", 0.7003, 0.5105, 0.9591], ["O", 0.2937, 0.0851, 0.7695], ["Zn", 0.2328, 0.1757, 0.721], ["O", 0.7231, 0.8191, 0.7896], ["O", 0.1654, 0.4788, 0.6481], ["O", 0.9828, 0.2325, 0.5389], ["O", 0.1409, 0.6333, 0.9796], ["O", 0.8046, 0.0367, 0.9497], ["Zn", 0.3859, 0.6627, 0.526], ["O", 0.0115, 0.764, 0.8685], ["O", 0.3383, 0.497, 0.9701], ["O", 0.6317, 0.4406, 0.7272], ["Lu", 0.0574, 0.9209, 0.6241], ["Lu", 0.8879, 0.8519, 0.7477], ["Lu", 0.3654, 0.6377, 0.8415], ["O", 0.7332, 0.7835, 0.475], ["Zn", 0.0761, 0.2504, 0.6714], ["Lu", 0.846, 0.3619, 0.5224], ["O", 0.6794, 0.331, 0.8615]]}, "definitions": "The barrier for holes is the channel's valence edge less the insulator's, and that for electrons is the insulator's conduction edge less the channel's. By our own rule, the glass's valence edge passes over one filled level for every 20 anions, which in oxides usually puts it 0.2 to 0.7 eV under the highest, and with nitrogen can put it further. Its conduction edge passes over up to as many empty levels that are spread over fewer than ten atoms.", "run_times": ["r²SCAN and HSE06 on the channel's crystal in our DFT code (8 atoms): 26 s on 16 vCPUs (Intel Xeon).", "melt, quench and vibrations of the glass with PET-MAD, 6 runs (117 atoms): 1,003 to 3,613 s each on 4 vCPUs (AMD EPYC, Intel Xeon).", "r²SCAN relaxation of the glass in our DFT code, 6 runs (117 atoms): 285 to 1,067 s each on 16 vCPUs (AMD EPYC, Intel Xeon).", "levels of the glass in our DFT code, once with HSE06 and twice with dielectric-dependent PBE0, 6 runs (117 atoms): 685 to 1,386 s each on 16 vCPUs (AMD EPYC, Intel Xeon).", "melt and quench of the insulator on the channel with PET-MAD, 10 runs (230 atoms): 539 to 2,230 s each on 16 vCPUs (AMD EPYC, Intel Xeon).", "r²SCAN relaxation of the stack in our DFT code, 10 runs (230 atoms): 140 to 418 s each on 16 vCPUs (AMD EPYC, Intel Xeon)."]}